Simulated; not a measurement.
{"formula": "ZrH2Po", "space_group": "R3m", "property": "relaxed structure and formation energy", "method": {"name": "r²SCAN", "program": "our DFT code", "known_error": "On compounds other than oxides and halides in our tests, it missed measured formation enthalpies by 0.06 eV per atom and volumes by 1.6% on average."}, "notes": ["A learned potential took the relaxation's first steps, and DFT finished it. No distortion of lower symmetry was looked for, except any that an order of spins or orbitals brings, so the crystal may be unstable against one.", "The values with spin–orbit coupling rest on a further run, with no atom moved. All the others leave it out. In our tests on six compounds, our DFT code and VASP differed by 0.01 eV per atom on average in the coupling's effect on the formation energy.", "The hull is built from a list of measured and predicted phases of these elements, in the same method. Most of those were relaxed by a learned potential and then loosely by DFT, which in a few left the potential's cell as it was.", "In our tests the cohesive energies of 22 transition metals missed by 0.4 eV per atom on average, and a compound carries its elements' errors in proportion.", "Without spin–orbit coupling, which lowers free atoms of Tl, Pb, Bi and Po, the cohesive energy is too high.", "The density takes Po's mass number as 209.", "The formation energy leaves out zero-point energy, which matters with so much hydrogen.", "A label such as H1 counts that element's sites, in the structure's order.", "Our list of phases has no other structure of this formula, so none was compared.", "Nearly all the compounds of Po from which the hull is built are copies of like elements' compounds, so a missing competing phase is likelier than usual.", "Polonium has no stable isotope, so this crystal is radioactive.", "Its two gaps alone don't show whether spin–orbit coupling has inverted the bands.", "Without spin–orbit coupling, the gap in r²SCAN of a compound of Pb, Bi or Po can be far wider than the real one, as it is in PbTe and Bi₂Te₃.", "With spin–orbit coupling a gap in r²SCAN is usually too narrow, unless the bands are inverted, so it needn't be nearer the real one than the gap without."], "caution": "Some of these results are doubtful; see the notes after them.", "values": {"formation_energy_eV_per_atom": -0.52, "energy_above_hull_meV_per_atom": 6, "cohesive_energy_eV_per_atom": 3.65, "band_gap_eV": 0.27, "gap_is_direct": false, "least_direct_gap_eV": 0.78, "density_g_per_cm3": 8.3, "volume_Å3_per_atom": 15.11, "magnetic_order": "none", "formation_energy_with_spin_orbit_eV_per_atom": -0.476, "band_gap_with_spin_orbit_eV": 0.06, "least_direct_gap_with_spin_orbit_eV": 0.46, "dimensions_of_bonding": 3, "is_polar": true, "nearest_neighbours_Å": {"Zr–H": 2.12, "H–H": 2.16, "H–Po": 2.79}, "neighbours": {"Zr": "6 H (3 at 2.12 and 3 at 2.21 Å), 4 Po (3 at 2.98 and 1 at 3.14 Å) and 6 Zr at 3.65 Å", "H1": "3 Zr at 2.12 Å and 3 Po at 3.13 Å", "H2": "3 H at 2.16 Å, 3 Zr at 2.21 Å and 4 Po (1 at 2.79 and 3 at 3.24 Å)", "Po": "7 H (1 at 2.79, 3 at 3.13 and 3 at 3.24 Å) and 4 Zr (3 at 2.98 and 1 at 3.14 Å)"}, "shortest_distances_of_other_pairs_Å": {"Po–Po": 3.65}, "lowest_mixture_of_other_formulas": [{"formula": "ZrH2", "space_group": "I4/mmm", "share_of_atoms": 0.375, "formation_energy_eV_per_atom": -0.633, "structure_is_from": "the Materials Project"}, {"formula": "ZrPo2", "space_group": "P-3m1", "share_of_atoms": 0.375, "formation_energy_eV_per_atom": -0.768, "structure_is_by_analogy": true}, {"formula": "H2", "share_of_atoms": 0.25}], "energy_above_that_mixture_meV_per_atom": 6}, "structure": {"cell": {"a": 3.648, "c": 15.74}, "sites": [["Zr", "3a", 0, 0, 0], ["H", "3a", 0, 0, 0.3201], ["H", "3a", 0, 0, 0.6234], ["Po", "3a", 0, 0, 0.8006]], "relaxed_in": "r²SCAN", "before_relaxation": {"source": "a guess, made by putting other elements into another crystal's structure, with its cell estimated from like compounds, by learned potentials and a fit to DFT's volumes", "space_group": "R3m", "cell": {"a": 3.668, "c": 15.798}, "sites": [["Zr", "3a", 0, 0, 0], ["H", "3a", 0, 0, 0.3229], ["H", "3a", 0, 0, 0.6267], ["Po", "3a", 0, 0, 0.8014]]}}, "notes_on_the_results": {"notes": ["With a gap as narrow as this crystal's, r²SCAN can put the wrong valley lowest, as it does in Ge.", "Through its 6 H, Zr shares faces with 4 Po, edges with 6 Zr, and corners with 9 Po. Through its 7 H, Po shares faces with 4 Zr, edges with 6 Po, and corners with 9 Zr and 6 Po.", "The formation energy is relative to ω-Zr (lower in r²SCAN than its usual form), H₂ molecules and simple cubic Po.", "The relaxed crystal is itself among the listed phases, one built by analogy with a form of ZrH₂Te.", "No moments survive from a start with parallel spins.", "The band gap is indirect, from a point near k = (0.07, 0, 1.38) to a point near k = (0.13, 0.12, 1.5). The least direct gap lies at a point near k = (0.07, 0, 0.38). Here k is in the reciprocal axes of the conventional cell."]}, "run_times": {"relaxation_and_ground_state": ["The learned potential PET-MAD, first guess at the structure, which DFT may not use (4 atoms): 12 s on 4 vCPUs (AMD EPYC).", "Our DFT code, r²SCAN single point, 4 runs (4 atoms): from 5 s (196 k-points) to 11 s (196 k-points, spin-polarised) on 4 vCPUs (Intel Xeon), summing to 31 s.", "Our DFT code, r²SCAN relaxation (4 atoms, 320 k-points, 9 steps): 27 s on 4 vCPUs (Intel Xeon).", "Our DFT code, r²SCAN single point with band energies, 6 runs (4 atoms, 392 k-points): from 5 s (bands at 8 k-points) to 18 s (bands at 215 k-points) on 4 vCPUs (Intel Xeon), summing to 51 s.", "Our DFT code, r²SCAN+SOC single point with band energies, 2 runs (4 atoms, 196 k-points): 16 s (bands at 13 k-points) and 30 s (with a search for the band edges over many further k-points) on 4 vCPUs.", "Together these used 11 vCPU-minutes."]}}